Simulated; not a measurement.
{"formula": "Li3GdI2Br4", "space_group": "C2", "property": "magnetic ground state among collinear orders", "method": {"name": "r²SCAN+rVV10", "program": "dft", "known_error": "On compounds whose moments are Gd's in our tests, it told rightly whether a magnet has a net moment or is an antiferromagnet in 74 of 88, and gave a net moment to 14 of the 68 antiferromagnets. Its competing phases and elements may have used any of our builds. Put on one zero, their energies agreed within 0.13 meV per atom in nine of ten, but about one magnetic run in fifty ended in another state."}, "notes": ["The moments are spins alone, and a site's is that within a sphere whose radius is about 0.4 of its atom's shortest bond.", "The values with spin–orbit coupling rest on a further run, with no atom moved and the spins started along c. All the others leave it out.", "The gap of a halide in r²SCAN+rVV10 is typically 25 to 35% too narrow, by our tests.", "With spin–orbit coupling a gap in r²SCAN+rVV10 is usually too narrow, so it needn't be nearer the real one than the gap without."], "caution": "Some of these results are doubtful; see the notes after them.", "values": {"magnetic_order": "ferromagnetic", "kind_of_order_is_decided_in_this_method": false, "net_moment_μB_per_formula_unit": 7.0, "magnetisation_T": 0.29, "site_moments_μB": {"Gd": 6.97}, "with_spin_orbit": {"sizes_of_spin_moments_μB": {"Gd": 6.95}, "net_spin_moment_μB_per_formula_unit": 6.98}, "without_it_on_the_same_k_points": {"sizes_of_spin_moments_μB": {"Gd": 6.97}, "net_spin_moment_μB_per_formula_unit": 7.0}, "list_of_orders": [{"order": "spins opposed in all of the Gd–Gd pairs at 6.95 Å and 2/3 at 7.02 Å", "energy_meV_per_magnetic_atom": -0.1}, {"order": "spins opposed in none of the Gd–Gd pairs at 6.95 Å and 2/3 at 7.02 Å", "energy_meV_per_magnetic_atom": 0.0}, {"order": "spins opposed in all of the Gd–Gd pairs at 6.95 Å and none at 7.02 Å", "energy_meV_per_magnetic_atom": 0.0}, {"order": "parallel spins", "energy_meV_per_magnetic_atom": 0}]}, "structure": {"cell": {"a": 7.008, "b": 12.172, "c": 6.951, "beta": 107.6}, "sites": [["Li", "2a", 0, 0.0049, 0], ["Li", "2a", 0, 0.3599, 0], ["Li", "2b", 0, 0.5, 0.5], ["Gd", "2a", 0, 0.6822, 0], ["I", "4c", 0.2305, 0.1778, 0.2666], ["Br", "4c", 0.2262, 0.5109, 0.2403], ["Br", "4c", 0.2409, 0.853, 0.2287]], "relaxed_in": "r²SCAN+rVV10", "starting_structure": "a calculated one, made by putting other elements into a structure from the Materials Project or the Crystallography Open Database and relaxing it with the learned potential PET-OMat"}, "ground_state": {"method": "r²SCAN+rVV10", "program": "dft", "energy_above_hull_meV_per_atom": 23}, "notes_on_the_results": {"notes": ["By their coarse meshes of k-points, the list's energies can be several meV off.", "The lowest orders that were compared lie within 1 meV per magnetic atom of each other, so in this method the crystal would order only below about 10 K, if at all, unless other pairs of spins couple more strongly.", "The magnetic order is undecided, since the lowest states are too close to rank with confidence. One of them has opposed spins and no net moment, and the values are for another.", "No state is clearly lower than this one, of those found from six collinear starts. The list's distances and energies, per Gd, are from rougher runs with fewer k-points, on the structure relaxed from parallel spins. With the full k-points, and relaxed only where that promised a gain, the best other state lies 0.1 meV per Gd lower. That is so slight that parallel spins are shown by convention."]}}